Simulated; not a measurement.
{"formula": "RuGe", "space_group": "P2_13", "property": "core-level binding energy in X-ray photoemission", "of": {"line": "Ru 3d5/2"}, "method": {"name": "HSE06 without the valence electrons' spin–orbit coupling, with a core electron taken out of one atom in a supercell of 32 atoms, and the valence electrons relaxed (ΔSCF)", "program": "dft", "known_error": "In our tests without moments, this calculation in HSE06 put 15 measured lines of elements past Ti too low by 0.4 to 2.8 eV, so only differences between one element's crystals should be set against measurements."}, "notes": ["The hole leaves the supercell charged. The DFT code adds 0.06 eV for its periodic images, with the electrons' permittivity of 42.2 that it gives in r²SCAN.", "Counted from the valence band's top, an energy tells as much of that top as of the atom's charge, and a spectrum that is counted from the Fermi level would lie higher.", "The energies are the calculation's own, with no measured line to set their scale. In the supercell, the DFT code's search for a lower state of the electrons was off. Satellites, vibrations and surfaces are left out.", "The remaining notes are on the crystal's structure and ground state.", "In an intermetallic compound, boride, carbide or silicide of a transition metal, the gap in r²SCAN can be too wide as well as too narrow."], "caution": "The crystal's structure or ground state is in some doubt; see the notes after the results.", "structure": {"cell": {"a": 4.854}, "sites": [["Ru", "4a", 0.3727, 0.3727, 0.3727], ["Ge", "4a", 0.6639, 0.6639, 0.6639]], "relaxed_in": "r²SCAN", "starting_structure": "a calculated one from the Materials Project"}, "values": {"binding_energy_from_the_valence_band_top_eV": 278.0, "counted_from": "the valence band's top"}, "ground_state": {"method": "r²SCAN", "program": "dft", "energy_above_hull_meV_per_atom": 7, "magnetic_order": "none"}, "notes_on_the_results": {"notes": ["The same calculation in plain r²SCAN gives 279.99 eV. Part of that difference is the core's own, and alike in all of the element's crystals.", "The energies include +0.05 eV, by which a finer search of the k-points moves their zero in the ground state's own functional.", "The remaining notes are on the crystal's structure and ground state.", "Learned potentials relaxed some other structures of this formula and put them higher, and DFT didn't calculate them, so one may still be lower."]}, "run_times": {"this_property": ["HSE06 single point (8 atoms, 108 k-points): 14 s on 16 vCPUs (AMD EPYC).", "r²SCAN DFPT permittivity and Born charges with their ground state (8 atoms, 250 k-points, 1,024-point k-mesh for the density and further k-points of its own for the field's response): 19 s on 16 vCPUs (AMD EPYC).", "pydefect, image-charge correction: 1 s on 4 vCPUs (AMD EPYC).", "HSE06 ΔSCF core-level binding energy from a ground state and a spin-polarised core-hole run (32 atoms, 3×3×3 k-mesh): 11 min on 16 vCPUs (AMD EPYC).", "r²SCAN single point (8 atoms, 108 k-points): 4 s on 4 vCPUs (AMD EPYC).", "r²SCAN ΔSCF core-level binding energy from a ground state and a spin-polarised core-hole run (32 atoms, 3×3×3 k-mesh): 53 s on 16 vCPUs (AMD EPYC).", "Together these used 3.3 vCPU-hours."]}}